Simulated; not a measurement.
{"formula": "Zn4TeSe3", "space_group": "P-43m", "property": "point defect", "of": {"defect": "Se vacancy"}, "method": {"name": "r²SCAN+rVV10 supercell at one k-point, searched from several starting structures in PBEsol, corrected for its size, and set against HSE06's band edges, with the energies of the states that are stable or nearly so from a larger supercell of 96 atoms", "program": "VASP 6.6.1, with our DFT code for the band edges and the permittivity, and pydefect 0.10.1 for the correction", "known_error": "Seven anion vacancies' levels were 0.6 eV from measured ones on average; formation energies were 0.5 eV off for Schottky and Frenkel pairs, nearly all in halides, and a like calculation of neutral oxygen vacancies was 0.8 eV off; those tests had no larger supercell."}, "notes": ["Charges from +2 to −4 were calculated, in a supercell of 48 atoms whose images lie 10.0 Å apart. There, at one mean-value k-point, away from Γ, VASP relaxed 19 defect structures with PBEsol, and then, with r²SCAN+rVV10, the best at each charge that the defect held. A relaxation stops, often at its first step in the second functional, once it is predicted to gain under 4 meV more in the first or 8 meV in the second, and that gain is counted. One that runs out of steps may have up to 50 meV left. The size correction (after Kumagai and Oba) uses a static permittivity of 9.7.", "The remaining notes are on the crystal's structure and ground state.", "The gap in r²SCAN+rVV10 is typically 20 to 30% too narrow, by our tests.", "With spin–orbit coupling a gap in r²SCAN+rVV10 is usually too narrow, so it needn't be nearer the real one than the gap without."], "caution": "Some of these results are doubtful; see the notes after them.", "values": {"host_band_gap_eV": 2.13, "stable_charges": [2, 0, -2], "transition_levels": [{"charges": "+2/0", "above_valence_band_eV": 1.02, "below_conduction_band_eV": 1.11}, {"charges": "0/-2", "above_valence_band_eV": 1.72, "below_conduction_band_eV": 0.4}], "formation_energy_with_fermi_level_at_valence_band_top_eV": {"+2": 0.01, "+1": 1.5, "0": 2.05, "-1": 3.93, "-2": 5.5}, "formation_energy_with_fermi_level_in_mid_gap_eV": 2.05, "growth_for_these_energies": {"favours_the_defect": "most", "chemical_potentials_from_elements_at_0_K_eV": {"Se": -1.66}, "in_equilibrium_with": ["the phases into which the crystal would decompose, in its place", "elemental Zn", "solid ZnTe from the Materials Project"]}, "opposite_growth": {"chemical_potentials_from_elements_at_0_K_eV": {"Se": -0.59}, "in_equilibrium_with": ["the phases into which the crystal would decompose, in its place", "elemental Te", "solid ZnSe from the Materials Project"], "adds_to_formation_energy_eV": 1.07}, "capture_of_a_carrier": {"charge_before": 1, "captures": "hole", "zero_phonon_line_eV": 1.49, "relaxation_energy_eV": 1.35, "mean_phonon_energy_meV": 12, "huang_rhys_factor": 113.3, "classical_barrier_to_nonradiative_capture_eV": 0.0, "emission_peak_if_radiative_eV": null, "emission_width_at_300_K_eV": null}}, "structure": {"cell": {"a": 5.754}, "sites": [["Zn", "4e", 0.2591, 0.2591, 0.2591], ["Te", "1a", 0, 0, 0], ["Se", "3c", 0, 0.5, 0.5]], "relaxed_in": "r²SCAN+rVV10", "starting_structure": "an ordered model of a disordered alloy, made by putting other elements into a structure from the Materials Project or the Crystallography Open Database and relaxing it with the learned potential PET-OMat"}, "ground_state": {"method": "r²SCAN+rVV10", "program": "our DFT code", "energy_above_hull_meV_per_atom": 20, "magnetic_order": "none"}, "notes_on_the_results": {"notes": ["Aligned by the mean electrostatic potential, HSE06's valence-band top lies 0.30 eV below r²SCAN+rVV10's, and its conduction-band bottom 0.26 eV above r²SCAN+rVV10's, whose gap is 1.57 eV with the supercell's settings. These values leave out spin–orbit coupling, which narrows the ground state's gap by 0.17 eV. Unless it is said below, a deep level stays put while those edges move, so its depth changes by that edge's shift.", "With r²SCAN+rVV10, VASP also relaxed the states that are stable or nearly so in a larger supercell, of 96 atoms whose images lie 14.1 Å apart, and corrected them likewise. That changed their energies by +0.02 eV at +2, +0.03 eV at +1, −0.03 eV at 0, −0.01 eV at −1 and +0.04 eV at −2. The results include those changes, while the structures, the relaxation that follows a capture and any other state's energy are the first cell's. Counting from the valence-band top, the first cell alone gave (+2/0) at 1.04 eV; (0/−2) at 1.69 eV.", "The level (+2/0) takes more than one electron at once (negative U), and there the charge +1 lies 0.47 eV higher. The level (0/−2) takes more than one electron at once (negative U), and there the charge −1 lies 0.15 eV higher.", "At a charge of +2, its 4 nearest Zn (at first 2.46 Å away) move about 0.65 Å outwards. At a charge of 0, its 4 nearest Zn (at first 2.46 Å away) move by up to 0.6 Å outwards and 0.6 Å inwards. At a charge of −2, its 4 nearest Zn (at first 2.46 Å away) move about 0.5 Å inwards.", "These energies put the crystal 20 meV per atom above its competing phases of other formulas, which is within the functional's error, so it is taken as level with them, which narrows the chemical potentials' range or fixes them.", "At a charge of +1 the defect can capture a hole from the valence-band top, which frees 1.49 eV. The atoms then move, by 10.6 amu^½ Å in mass-weighted distance, and give 1.35 eV to phonons, so the emission peaks at 0.14 eV. Of that relaxation, 0.09 eV is the correction for the cell's size, mostly for the ions' polarisation beyond it. The motion and its forces are only those within the cell. By the forces that set off that motion, the phonons' mean energy is 12 meV, and so the Huang–Rhys factor is 113. That makes the band 0.30 eV wide at half its height in the cold, and 0.63 eV at 300 K. The two states' parabolas cross 0.00 eV up, which is the classical barrier to capture without light. Any error in HSE06's gap passes into these energies. This capture is at the level (+2/+1), 1.49 eV above the valence-band top and 0.64 eV below the conduction-band bottom. That isn't among the levels above, since the state at a charge of +1 misses being stable by 0.47 eV where it comes nearest. In that state, with one unpaired electron and 48% of the atoms' spin on two Zn, its 4 nearest Zn (at first 2.46 Å away) move by up to 0.6 Å outwards and 0.1 Å inwards. Stiff modes rule the phonons' mean energy, so the Huang–Rhys factor is a lower bound. By these energies so much of what the capture frees goes to phonons that it would hardly give light, so its peak and width are only for information. In our tests in GaN, this method's emission peaks were 0.15 to 0.9 eV too low.", "With the Fermi level at the valence-band top, the formation energy is 8.81 eV at a charge of −3 and 12.00 eV at −4. By these runs those charges are never stable, and in a larger cell the defect may not keep them."]}, "run_times": {"this_property": ["Our DFT code, r²SCAN single point, 2 runs (8 atoms): 8 s (54 k-points) and 8 s (256 k-points) on 4 vCPUs (AMD EPYC).", "Our DFT code, r²SCAN single point with band energies, 3 runs (8 atoms): from 7 s (54 k-points, bands at 3 k-points) to 10 s (54 k-points, bands at 36 k-points) on 4 vCPUs (AMD EPYC), summing to 25 s.", "Our DFT code, HSE06 single point (8 atoms, 54 k-points): 17 s on 16 vCPUs (AMD EPYC).", "Our DFT code, r²SCAN DFPT Γ-point phonons, permittivity and Born charges with their ground state (8 atoms, 5×5×5 k-mesh, 7×7×7 k-mesh for the density and further k-points of its own for the field's response): 40 s on 16 vCPUs (AMD EPYC).", "pydefect, finite-size charge corrections, 31 runs: 2 to 3 s each on 4 vCPUs, summing to 67 s.", "Its runs, timed or not, include those on the perfect crystal, and any on an element, but not those behind its hull of competing phases."]}}